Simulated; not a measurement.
{"formula": "Ni2PdAl3", "space_group": "P4/mmm", "property": "electric field gradients and quadrupole couplings", "method": {"name": "r²SCAN", "program": "our DFT code", "known_error": "In our tests on 74 crystals, 83 quadrupole couplings of various elements lay typically 10% from the measured ones, and within 25% four times in five, though small ones can be far off."}, "notes": ["The gradients are for atoms at rest. Vzz is the tensor's principal value of largest size. A coupling is the size of eQVzz/h, for the isotope's tabulated quadrupole moment Q (Stone, IAEA, INDC(NDS)-0833, 2021). A site's number counts its element's sites in the structure's order.", "The gradient at Pd is what is left of large parts that cancel. In our repeats of gradients over 0.3 × 10²¹ V/m² that passed our other checks, our DFT code's and VASP's sizes differed by over a quarter at 3 of 36 sites of Pd and 12 of 55 of Pt."], "caution": "Some of these results are doubtful; see the notes after them.", "values": {"sites": {"Ni": {"Vzz_1e21_V_per_m2": null}, "Pd": {"Vzz_1e21_V_per_m2": 1.98, "asymmetry": 0.0, "isotope": "105Pd", "quadrupole_coupling_size_MHz": 31.6, "highest_NQR_line_MHz": 9.49}, "Al1": {"Vzz_1e21_V_per_m2": 0.01}, "Al2": {"Vzz_1e21_V_per_m2": -0.02}}}, "structure": {"cell": {"a": 2.911, "c": 8.904}, "sites": [["Ni", "2g", 0, 0, 0.3415], ["Pd", "1a", 0, 0, 0], ["Al", "1d", 0.5, 0.5, 0.5], ["Al", "2h", 0.5, 0.5, 0.1845]], "relaxed_in": "r²SCAN", "starting_structure": "a calculated one from the Alexandria database"}, "ground_state": {"method": "r²SCAN", "program": "our DFT code", "energy_above_hull_meV_per_atom": 22, "magnetic_order": "none"}, "notes_on_the_results": {"notes": ["In 10²¹ V/m², Vzz comes out as −0.13 (asymmetry 0.00) at Ni. That isn't given as a value, since it changes much with the k-points.", "At Al2, a coarser mesh of k-points changes the gradient by 37%.", "By Löwdin's projections, Al1's p orbital along the axis of Vzz holds 0.81 electrons, and the two across it 0.82 each on average; Al2's p orbital along the axis of Vzz holds 0.80 electrons, and the two across it 0.79 each on average. These counts move charge from anions to cations, so they compare only between sites with like neighbours, and to about 0.03 electron. In our tests an imbalance of under 0.2 electron followed the gradient poorly.", "At Pd, a coarser mesh of k-points may change the gradient by up to a quarter, or by 0.04 × 10²¹ V/m² where it is small.", "At Al1 the asymmetry comes out as 0.00, with Vzz along c, and 27Al's coupling and highest NQR line as 0.036 and 0.011 MHz. Only Vzz is given as a value, and it shows only that the gradient is near zero, since in a metal so small a one may be mostly the k-mesh's noise.", "At Al2 the asymmetry comes out as 0.00, with Vzz along c, and 27Al's coupling and highest NQR line as 0.055 and 0.016 MHz. Only Vzz is given as a value, and it shows only that the gradient is near zero, since in a metal so small a one may be mostly the k-mesh's noise."]}, "run_times": {"this_property": ["Our DFT code, r²SCAN single point with electric field gradients (6 atoms, 5,292 k-points): 5 s on 16 vCPUs (AMD EPYC).", "Our DFT code, r²SCAN single point with electric field gradients (6 atoms, 2,420 k-points): 16 s on 4 vCPUs (AMD EPYC).", "Our DFT code, r²SCAN single point (6 atoms, 1,152 k-points): 14 s on 4 vCPUs (AMD EPYC).", "Together these used 3.3 vCPU-minutes."]}}